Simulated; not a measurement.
{"formula": "SiO2", "space_group": "I-42d", "property": "point defect", "of": {"defect": "P on Si's site"}, "method": {"name": "HSE06 supercell at one k-point, with the atoms held where r²SCAN left them after a search in PBEsol, and corrected for its size", "program": "VASP 6.6.1, with our DFT code for the band gap and the permittivities, and pydefect 0.10.1 for the correction", "known_error": "Twenty donors' levels were 0.13 eV from measured ones on average, but the eight deeper than 0.1 eV were 0.3 off and the worst 1.2."}, "notes": ["Charges from +1 to −1 were calculated, in a supercell of 48 atoms whose images lie 9.9 Å apart. There, at one mean-value k-point, away from Γ, VASP relaxed seven defect structures with PBEsol, and then, with r²SCAN, the best at each charge that the defect held. A relaxation stops, often at its first step in the second functional, once it is predicted to gain under 4 meV more in the first or 8 meV in the second, and that gain is counted. One that runs out of steps may have up to 50 meV left. The size correction (after Kumagai and Oba) uses a static permittivity of 3.7 to 3.9 by axis.", "Only the nearest neighbours are listed, so longer bonds may be left out.", "The remaining notes are on the crystal's structure and ground state.", "A real form can lie above another if it is made at high pressure or temperature. DFT can also misrank two forms, as r²SCAN puts rutile above anatase, and hcp Co above bcc.", "The gap in r²SCAN is typically 20 to 30% too narrow, by our tests."], "caution": "Some of these results are doubtful; see the notes after them.", "structure": {"cell": {"a": 4.951, "c": 7.315}, "sites": [["Si", "4a", 0, 0, 0], ["O", "8d", 0.0972, 0.25, 0.125]], "relaxed_in": "r²SCAN", "starting_structure": "a calculated one from the Materials Project"}, "values": {"host_band_gap_eV": 7.71, "stable_charges": [1, -1], "transition_levels": [{"charges": "+1/-1", "above_valence_band_eV": 6.35, "below_conduction_band_eV": 1.36}]}, "ground_state": {"method": "r²SCAN", "program": "our DFT code", "energy_above_hull_meV_per_atom": 6, "magnetic_order": "none"}, "notes_on_the_results": {"notes": ["VASP then ran HSE06 on three of the defect's structures and on the perfect cell, with the atoms held. Those are the states that were stable in r²SCAN or might become so, and the hybrid hasn't tested any other charge. The valence-band top is the perfect cell's highest level, moved by r²SCAN's step from its k-point to the true top, and the gap of 7.7 eV is HSE06's by our DFT code.", "As the Fermi level rises through the gap, the defect's charge goes from +1 to −1. (+1/−1) lies 6.35 eV above the valence-band top and 1.36 eV below the conduction-band bottom. It takes more than one electron at once (negative U), and there the charge 0 lies 0.16 eV higher.", "Counting from the valence-band top, the study from r²SCAN's energies, in the same gap, has (+1/−1) at 6.29 eV.", "At a charge of +1, it has 4 O at 1.53 Å, where Si had 4 O at 1.61 Å. At a charge of −1, it has 4 O at 1.67 to 1.88 Å, where Si had 4 O at 1.61 Å, and lies 0.6 Å off the site.", "HSE06 often makes so wide a gap too narrow, by a few tenths of an eV or, in the widest, by over 2 eV, so levels may lie further from one edge or both than is given, and one just inside the true gap may be missed.", "The remaining notes are on the crystal's structure and ground state.", "The crystal lies 6 meV per atom above another structure of this formula, a measured one (COD 9005017) in space group P3_221."]}, "run_times": {"this_property": ["Our DFT code, r²SCAN single point (6 atoms, 5×5×5 k-mesh): 5 s on 4 vCPUs (AMD EPYC).", "Our DFT code, HSE06 single point (6 atoms, 75 k-points): 6 s on 16 vCPUs (AMD EPYC).", "Our DFT code, r²SCAN single point with band energies (6 atoms, 6×6×6 k-mesh, bands at 4 k-points): 5 s on 4 vCPUs (AMD EPYC).", "Our DFT code, r²SCAN DFPT Γ-point phonons, permittivity and Born charges with their ground state (6 atoms, 5×5×5 k-mesh, further k-points of its own for the field's response): 15 s on 4 vCPUs (AMD EPYC).", "pydefect, finite-size charge corrections, 8 runs: 2 to 3 s each on 4 vCPUs (AMD EPYC), summing to 18 s.", "Its runs, timed or not, include those on the perfect crystal, and the semilocal search for the defect's structures."]}}